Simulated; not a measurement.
{"formula": "Y2AuSn3", "space_group": "Fmmm", "property": "Mössbauer parameters", "of": {"nucleus": "119Sn"}, "method": {"name": "r²SCAN", "program": "dft", "known_error": "In our tests its isomer shifts missed 27 measured ones by 0.12 mm/s on average, and its splittings were typically a quarter off, and too large for tin(II)."}, "notes": ["The parameters are for atoms at rest. Velocities are for the γ ray of 23.87 keV. The splitting has the sign of eQVzz, for the excited level's tabulated quadrupole moment Q of −132 mb (Stone, IAEA, INDC(NDS)-0833, 2021). A site's number counts its element's sites in the structure's order.", "The isomer shift is against CaSnO₃ or SnO₂, from the density at the nucleus by a straight line that is fitted to the measured shifts of 27 sites. How well it ranks similar crystals hasn't been tested.", "Spin–orbit coupling is left out, which can move the gradients at and beside Au and Sn. In our tests it moved some heavy elements' by next to nothing, and Bi's in Bi₂Se₃ by over half."], "values": {"sites": {"Sn1": {"isomer_shift_mm_per_s": 1.82, "quadrupole_splitting_mm_per_s": -1.49, "Vzz_1e21_V_per_m2": 17.3, "asymmetry": 0.47, "Vzz_axis": "along a"}, "Sn2": {"isomer_shift_mm_per_s": 1.78, "quadrupole_splitting_mm_per_s": 0.81, "Vzz_1e21_V_per_m2": -9.33, "asymmetry": 0.52, "Vzz_axis": "along b"}}, "mean_isomer_shift_mm_per_s": 1.79}, "structure": {"cell": {"a": 9.656, "b": 8.095, "c": 15.768}, "sites": [["Y", "8f", 0.25, 0.25, 0.25], ["Y", "8h", 0, 0.2455, 0], ["Au", "8i", 0, 0, 0.331], ["Sn", "8i", 0, 0, 0.1646], ["Sn", "16n", 0.263, 0, 0.0874]], "relaxed_in": "r²SCAN", "starting_structure": "a guess, made by putting other elements into a known structure and scaling its cell"}, "ground_state": {"method": "r²SCAN", "program": "dft", "energy_above_hull_meV_per_atom": 253, "magnetic_order": "none"}, "notes_on_the_results": {"notes": ["By Löwdin's projections, Sn1's valence shell holds 1.37 s and 3.08 p electrons, of which the p orbital along the axis of Vzz holds 0.83 electrons, and the two across it 1.13 each on average; Sn2's valence shell holds 1.34 s and 3.02 p electrons, of which the p orbital along the axis of Vzz holds 1.14 electrons, and the two across it 0.94 each on average. These counts move charge from anions to cations, so they compare only between sites with like neighbours, and to about 0.03 electron. In our tests such counts followed large changes of a gradient, but not always those of about 10%. In a few test crystals an s electron was worth about +3.6 mm/s of shift, and a p electron −0.4.", "The remaining notes are on the crystal's structure and ground state.", "Started from a learned potential's guess instead, DFT relaxes the crystal into another form, with space group Fmmm and 24.77 Å³ per atom, which is 6 meV per atom lower, and which the energy above the hull doesn't count."]}, "run_times": {"this_property": ["r²SCAN single point with electric field gradients, 2 runs (12 atoms): 10 s (288 k-points) and 15 s (600 k-points) on 16 vCPUs (AMD EPYC).", "r²SCAN single point (12 atoms, 288 k-points): 12 s on 16 vCPUs (AMD EPYC).", "Together these used 9.9 vCPU-minutes."]}}